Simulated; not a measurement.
{"formula": "SrCoPaO5", "space_group": "C2/c", "property": "refractive index and optical absorption", "method": {"name": "r²SCAN+U by independent particles, moved to HSE06's gap, without excitons, local fields, phonons or spin–orbit coupling", "program": "dft", "known_error": "We have no test on magnets, and in our tests on 54 other crystals with direct gaps over 1.2 eV, it missed the refractive index measured below the gap by 3% on average."}, "notes": ["In a magnet one shift for all transitions is crude, and those within an ion's own shell, which colour many such crystals, are missing. If p, d or f levels of Pa form a band edge, spin–orbit coupling mixes them, which can brighten a weak or forbidden transition, though not one that parity forbids. r²SCAN+U misplaces the f levels of Pa, so the transitions from or to them are unreliable.", "Spin–orbit coupling, which is left out, narrows the band gap by an estimated 0.07 eV, and may move the onsets by as much.", "The onsets share the error of HSE06's gap. In our tests on 44 magnetic insulators of 3d metals, HSE06 missed the measured gap, mostly an edge of absorption, by 0.7 eV on average, and was usually too wide.", "The remaining notes are on the crystal's structure and ground state.", "Few compounds of Pa have been made, so a missing competing phase is likelier than usual.", "In our tests on oxides, the gap in r²SCAN with a U missed measured ones by 0.5 eV on average, and was about as often too wide as too narrow.", "r²SCAN+U can choose the wrong magnetic order, or give one to a crystal that really has none."], "values": {"refractive_index_at_long_wavelengths": 1.99, "electronic_permittivity": 3.95, "refractive_index_at_589_nm": 2.06, "refractive_index_at_589_nm_by_polarisation": {"at 30° from c": 2.0, "along b": 2.08, "at 52° from a": 2.09}, "birefringence_at_long_wavelengths": 0.077, "birefringence_at_589_nm": 0.084, "abbe_number": 18, "onset_of_direct_absorption_at_1_per_μm_eV": 3.15, "onset_above_band_gap_eV": 0.06, "onset_of_direct_absorption_at_10_per_μm_eV": 3.69, "direct_absorption_at_589_nm_per_μm": 0, "efficiency_of_an_ideal_solar_cell_0.5_μm_thick_by_direct_absorption_percent": 2.8}, "structure": {"cell": {"a": 7.016, "b": 9.771, "c": 7.875, "beta": 112.04}, "sites": [["Sr", "4e", 0, 0.3375, 0.25], ["Co", "4e", 0, 0.6802, 0.25], ["Pa", "4a", 0, 0, 0], ["O", "4e", 0, 0.0867, 0.25], ["O", "8f", 0.1045, 0.2025, 0.6181], ["O", "8f", 0.1766, 0.4449, 0.9125]], "relaxed_in": "r²SCAN+U (U = 2.3 eV on Co)", "starting_structure": "a calculated one from the Alexandria database"}, "ground_state": {"method": "r²SCAN+U", "program": "dft", "energy_above_hull_meV_per_atom": 124, "magnetic_order": "antiferromagnetic"}, "notes_on_the_results": {"notes": ["Every transition is moved up by 1.32 eV, which makes the least direct gap 3.09 eV, as in HSE06. That is also its band gap, to within 0.02 eV.", "The transition across r²SCAN+U's least direct gap is forbidden or nearly so: its Kane energy 2|p|²/m is under 0.01 eV. No transition at that point up to 3.0 eV higher has a mean Kane energy of 1 eV.", "The polarisations' onsets lie close together: their spread, from where one reaches 1 per μm to where all do, is 0.05 eV.", "Up to 10 eV, the mean ε₂, smoothed by 0.1 eV, has peaks of 1.7 at 3.9 eV, 3.4 at 6.9 eV and 3.1 at 8.2 eV.", "Sunlight (AM1.5G) offers 1.4 mA/cm² above the band gap of 3.08 eV, of which a film 500 nm thick on a mirror, with no reflection at its front, absorbs 1.1. With only the radiative loss of a perfect absorber with that gap, a film's efficiency would be 2.8%."]}, "run_times": {"this_property": ["HSE06 single point with band energies (32 atoms, 20 k-points, bands at 8 k-points, spin-polarised): 16 min on 16 vCPUs (AMD EPYC).", "r²SCAN+U single point with independent-particle optics, 2 runs (32 atoms, 80 k-points, spin-polarised): 56 s (1 k-point for the optics, 135 empty bands) and 88 min (191 empty bands, k·p interpolation between the k-points) on 16 vCPUs.", "Together these used 28 vCPU-hours."]}}